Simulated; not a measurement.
{"formula": "Cs6IBr5", "space_group": "C2/m", "property": "relaxed structure and formation energy", "method": {"name": "r²SCAN+rVV10", "program": "dft"}, "notes": ["A learned potential took the relaxation's first steps, and DFT finished it. No distortion of lower symmetry was looked for, except any that an order of spins or orbitals brings, so the crystal may be unstable against one.", "The values with spin–orbit coupling rest on a further run, with no atom moved. All the others leave it out.", "The hull is built from a list of measured and predicted phases of these elements, in the same method. Most of those were relaxed by a learned potential and then loosely by DFT, which in a few left the potential's cell as it was.", "A label such as Cs1 counts that element's sites, in the structure's order.", "The formation energy is relative to bcc Cs, solid I₂ and solid Br₂.", "Our list of phases has no other structure of this formula, so none was compared.", "The gap of a halide in r²SCAN+rVV10 is typically 25 to 35% too narrow, by our tests.", "With spin–orbit coupling a gap in r²SCAN+rVV10 is usually too narrow, so it needn't be nearer the real one than the gap without."], "values": {"formation_energy_eV_per_atom": -1.971, "energy_above_hull_meV_per_atom": 46, "cohesive_energy_eV_per_atom": 3.1, "band_gap_eV": 4.59, "gap_is_direct": true, "least_direct_gap_eV": 4.59, "density_g_per_cm3": 3.77, "volume_Å3_per_atom": 48.59, "magnetic_order": "none", "formation_energy_with_spin_orbit_eV_per_atom": -1.967, "band_gap_with_spin_orbit_eV": 4.35, "least_direct_gap_with_spin_orbit_eV": 4.35, "dimensions_of_bonding": 3, "is_polar": false, "nearest_neighbours_Å": {"Cs–Br": 3.55, "Cs–I": 3.76}, "neighbours": {"Cs1": "5 Br (1 at 3.55, 2 at 3.62 and 2 at 3.64 Å) and 1 I at 3.76 Å [CsBr₅I octahedron]", "Cs2": "5 Br at 3.58 to 3.67 Å and 1 I at 3.76 Å [CsBr₅I octahedron]", "I": "6 Cs at 3.76 Å", "Br1": "6 Cs (2 at 3.55 and 4 at 3.66 Å)", "Br2": "6 Cs (2 at 3.63 and 4 at 3.64 Å)", "Br3": "6 Cs (2 at 3.58, 2 at 3.62 and 2 at 3.67 Å)"}, "lowest_mixture_of_other_formulas": [{"formula": "CsBr", "space_group": "Pm-3m", "share_of_atoms": 0.833, "formation_energy_eV_per_atom": -2.06, "structure_is_from": "the Materials Project"}, {"formula": "CsI", "space_group": "Pm-3m", "share_of_atoms": 0.167, "formation_energy_eV_per_atom": -1.802, "structure_is_from": "the Materials Project"}], "energy_above_that_mixture_meV_per_atom": 46}, "structure": {"cell": {"a": 8.941, "b": 15.484, "c": 8.937, "beta": 109.53}, "sites": [["Cs", "4i", 0.2601, 0, 0.7457], ["Cs", "8j", 0.2418, 0.3276, 0.7434], ["I", "2a", 0, 0, 0], ["Br", "2d", 0, 0.5, 0.5], ["Br", "4g", 0, 0.3323, 0], ["Br", "4h", 0, 0.1622, 0.5]], "relaxed_in": "r²SCAN+rVV10", "before_relaxation": {"source": "a calculated one from the Alexandria database", "space_group": "C2/m", "cell": {"a": 9.136, "b": 15.801, "c": 9.129, "beta": 109.5}, "sites": [["Cs", "4i", 0.2615, 0, 0.7436], ["Cs", "8j", 0.2408, 0.3265, 0.7436], ["I", "2a", 0, 0, 0], ["Br", "2d", 0, 0.5, 0.5], ["Br", "4g", 0, 0.3326, 0], ["Br", "4h", 0, 0.163, 0.5]]}}, "notes_on_the_results": {"notes": ["The relaxed crystal is itself among the listed phases, one from Alexandria.", "No moments survive from a start with parallel spins.", "The band gap is direct, at Γ."], "on_the_method": {"known_error": "On compounds with a large volume per atom in our tests, it missed measured formation enthalpies by 0.06 eV per atom and volumes by 1.7% on average. Its competing phases and elements may have used any of our builds. Put on one zero, their energies agreed within 0.13 meV per atom in nine of ten, but about one magnetic run in fifty ended in another state."}}, "run_times": {"relaxation_and_ground_state": ["The learned potential PET-MAD, first guess at the structure, which DFT may not use (12 atoms): 21 s on 4 vCPUs (AMD EPYC).", "r²SCAN+rVV10 single point (12 atoms, 3×3×3 k-mesh, spin-polarised): 9 s on 16 vCPUs (AMD EPYC).", "r²SCAN+rVV10 single point (12 atoms, 18 k-points): 10 s on 4 vCPUs (Intel Xeon).", "r²SCAN+rVV10 relaxation, 2 runs (12 atoms): 9 s (80 k-points, 2 steps) and 11 s (3×3×3 k-mesh, 6 steps) on 16 vCPUs (AMD EPYC).", "r²SCAN+rVV10 single point with band energies, 2 runs (12 atoms, 3×3×3 k-mesh): 9 s (bands at 52 k-points) and 9 s (bands at 22 k-points) on 16 vCPUs.", "r²SCAN+rVV10+SOC single point with band energies, 2 runs (12 atoms, 18 k-points): 13 s (with a search for the band edges over many further k-points) and 20 s (bands at 8 k-points) on 16 vCPUs.", "Together these used 23 vCPU-minutes."]}}